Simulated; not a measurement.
{"formula": "C14H10BrN3O3", "space_group": "P1", "property": "refractive index and optical absorption", "method": {"name": "r²SCAN+rVV10 by independent particles, moved to HSE06's gap, without excitons, local fields, phonons or spin–orbit coupling", "program": "dft", "known_error": "In our tests on three crystals of molecules or rare-gas atoms the refractive index was 6 to 9% too high, partly because their relaxed cells are denser than the measured ones."}, "notes": ["Local fields, which are strong in a molecule or a molecular ion, would lower the index most along its bonds, and can halve the birefringence, though they hardly changed a carbonate's.", "The onsets rest on HSE06's gap, which is too narrow in such crystals, and leave out excitons, which lower a real edge and so take back much of that error, or reverse it. In our two tests, that gap lay 0.3 and 0.4 eV above the measured edge of absorption.", "Coordinates of k are in the reciprocal axes of the conventional cell.", "The remaining notes are on the crystal's structure and ground state.", "In a crystal of molecules, the gap in r²SCAN+rVV10 was typically 35 to 45% narrower than by G₀W₀ in our tests."], "structure": {"cell": {"a": 4.822, "b": 6.566, "c": 10.397, "alpha": 94.95, "beta": 95.1, "gamma": 95.14}, "sites": [["C", "1a", 0, 0, 0], ["C", "1a", 0.0092, 0.2731, 0.1806], ["C", "1a", 0.0158, 0.2292, 0.6005], ["C", "1a", 0.0668, 0.9699, 0.4278], ["C", "1a", 0.1483, 0.1617, 0.4932], ["C", "1a", 0.5507, 0.7734, 0.0897], ["C", "1a", 0.6537, 0.9638, 0.1523], ["C", "1a", 0.6734, 0.701, 0.9812], ["C", "1a", 0.7262, 0.909, 0.5766], ["C", "1a", 0.7583, 0.6468, 0.3855], ["C", "1a", 0.8058, 0.1012, 0.6426], ["C", "1a", 0.8513, 0.8379, 0.4664], ["C", "1a", 0.8791, 0.078, 0.1087], ["C", "1a", 0.8962, 0.8118, 0.9346], ["H", "1a", 0.0781, 0.3801, 0.6506], ["H", "1a", 0.1614, 0.9191, 0.3414], ["H", "1a", 0.1773, 0.0878, 0.9675], ["H", "1a", 0.3123, 0.2617, 0.4596], ["H", "1a", 0.3805, 0.6817, 0.125], ["H", "1a", 0.5366, 0.591, 0.3743], ["H", "1a", 0.5612, 0.0211, 0.2378], ["H", "1a", 0.6211, 0.3507, 0.2286], ["H", "1a", 0.7032, 0.1467, 0.7272], ["H", "1a", 0.9909, 0.7519, 0.8503], ["O", "1a", 0.2609, 0.3272, 0.1827], ["O", "1a", 0.3764, 0.8586, 0.7121], ["O", "1a", 0.4741, 0.5968, 0.5894], ["N", "1a", 0.5103, 0.7798, 0.6294], ["N", "1a", 0.8338, 0.385, 0.246], ["N", "1a", 0.9394, 0.5544, 0.3251], ["Br", "1a", 0.5299, 0.4428, 0.8939]], "relaxed_in": "r²SCAN+rVV10", "starting_structure": "a measured one from the Crystallography Open Database"}, "values": {"refractive_index_at_long_wavelengths": 1.89, "electronic_permittivity": 3.59, "refractive_index_at_589_nm": 2.0, "refractive_index_at_589_nm_by_polarisation": {"at 48° from c": 1.53, "at 36° from a": 2.03, "at 41° from b": 2.35}, "birefringence_at_long_wavelengths": 0.659, "birefringence_at_589_nm": 0.819, "abbe_number": 9.2, "onset_of_direct_absorption_at_1_per_μm_eV": 3.2, "onset_above_band_gap_eV": 0.16, "onset_of_direct_absorption_at_10_per_μm_eV": 3.2, "direct_absorption_at_589_nm_per_μm": 0, "efficiency_of_an_ideal_solar_cell_0.5_μm_thick_by_direct_absorption_percent": 2.5}, "ground_state": {"method": "r²SCAN+rVV10", "program": "dft", "energy_above_hull_meV_per_atom": 401, "magnetic_order": "none"}, "notes_on_the_results": {"notes": ["Every transition is moved up by 0.80 eV, which makes the least direct gap 3.20 eV, as in HSE06. The band gap in HSE06 is 3.05 eV, and without phonons nothing is absorbed between the two.", "The transition across r²SCAN+rVV10's least direct gap, at a point near k = (0.47, −0.17, 0.06), is weak: its Kane energy 2|p|²/m is 0.42 eV, as a mean over polarisations. The first transition at that point whose mean Kane energy is 1 eV or more lies 0.94 eV higher. But absorption is strong just above that gap, so the transition across the least direct gap doesn't describe the edge.", "The polarisations' onsets lie close together: their spread, from where one reaches 1 per μm to where all do, is 0.02 eV.", "Up to 10 eV, the mean ε₂, smoothed by 0.1 eV, has 5 peaks, of which the lowest in energy and the most prominent are 3.5 at 3.3 eV, 4.9 at 4.2 eV, 3.9 at 5.4 eV and 1.9 at 9.1 eV.", "Sunlight (AM1.5G) offers 1.6 mA/cm² above the band gap of 3.05 eV, of which a film 500 nm thick on a mirror, with no reflection at its front, absorbs 1.0 by direct transitions. With only the radiative loss of a perfect absorber with that gap, a film's efficiency would be 2.5%.", "The remaining notes are on the crystal's structure and ground state.", "Its volume ends 7% smaller than in the measured structure from which it began. The calculation leaves out thermal and zero-point expansion."]}, "run_times": {"this_property": ["HSE06 single point with band energies (31 atoms, 30 k-points, bands at 10 k-points): 38 s on 16 vCPUs (AMD EPYC).", "r²SCAN+rVV10 single point with independent-particle optics (31 atoms, 60 k-points, 30-point k-mesh for the optics, 131 bands, k·p interpolation between the k-points): 35 s on 16 vCPUs (Intel Xeon).", "r²SCAN+rVV10 single point with independent-particle optics (31 atoms, 60 k-points, 1 k-point for the optics, 41 empty bands): 29 s on 16 vCPUs (AMD EPYC).", "Together these used 27 vCPU-minutes."]}}